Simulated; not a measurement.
{"property": "capture of carriers at a defect's level", "host": "4H-SiC", "formula": "SiC", "space_group": "P6_3mc", "defect": "F on a site of C next to an interstitial F", "symbol": "F_C–F_i", "level": "(+2/+1)", "lies_on": "the quasi-cubic site of C", "series": ["Capture at the levels of F_C–F_i in 4H-SiC", "Capture at the (+2/+1) level of F_C in 4H-SiC, alone and with a neighbouring defect", "Capture at the (+2/+1) level of F_i in 4H-SiC, alone and with a neighbouring defect"], "method": "Every value is calculated by DFT, and not measured, in our plane-wave PAW DFT code. Each is under its method's name: the screened hybrid HSE06; DD-r²SCAN, which is r²SCAN with a share of 1/ε∞ = 0.151 of unscreened exact exchange; the middle-range hybrid HISS; or plain r²SCAN, whose gap is too narrow. The cell has 160 sites, on r²SCAN's lattice, with a shifted 2×2×2 k-mesh and smooth cutoffs centred on 510 eV (HSE06 and HISS) and 570 eV (DD-r²SCAN and r²SCAN). Each charge's start came from a search of many sites, shapes and spins in r²SCAN and HSE06, on an earlier build. HSE06 relaxed those starts. To find two states that a downhill path joins, one charge's structure is then given the other charge and relaxed. Each method relaxed both states at those spins, and followed each along the line through the minima, with closed shells kept unpolarised. Lower electronic states were searched for at both minima's structures, and not at the other points. The points take a looser SCF tolerance than the default, which moved a test's energy by under 0.2 meV. Where the carrier leaves its orbital on the defect, the difference of the two curves is extended as a straight line. Levels have Kumagai and Oba's correction (Phys. Rev. B 89, 195205), and count from that method's own band edges. The ions beyond the cell are added, as a second vibration that a point charge displaces, to the relaxation energies, Huang–Rhys factors, light, barriers and cross-sections. Cross-sections follow Alkauskas, Yan and Van de Walle (Phys. Rev. B 90, 075202), on each method's anharmonic curves. All take HSE06's electron–phonon coupling with the bands within 26 meV of the edge, uncorrected for the cell's charge, and a point charge's Sommerfeld factor at HSE06's harmonic mean mass. That analysis is by our own code. There is no spin–orbit coupling, dispersion term, vibrational entropy or narrowing of the gap by vibrations.", "lab_check": {"result": "This kind missed most of the marks that were set before it was compared with measurements. Only its levels passed. The figures are HSE06's, mostly for Si, Ge and GaN, and no gate oxide or silicon nitride was checked.", "levels": "Passed in HSE06 and DD-r²SCAN, and missed in the other two. 55 of 57 were found, and missed by 0.13 eV on average (10% of the gap), and by up to 0.67. DD-r²SCAN's missed by 0.13, HISS's by 0.18 and r²SCAN's by 0.28. Differences within a host missed by 0.14 eV, which is 90% of their mean size, though those over 0.2 eV had the right sign in 93% of pairs. The only three in oxides (Ga₂O₃ and ZnO) were all about 0.4 eV too shallow (34 to 71% of their depth). HSE06's gaps of GaN and AlN are 8% too narrow, and the other hybrids' 5 to 16% too wide. Oxides' gaps may be further off.", "relaxation_energies": "Missed. 20 were too large by 0.17 eV on average (53% of the measured mean), as an offset and not a factor, and the other hybrids' were larger still. In GaN about 0.07 eV of that comes from how the measured ones are defined. Changes within a host were good to 28%, and those over 0.1 eV had the right sign in 96% of pairs. Ten phonon energies were 37% too low, largely as they leave out the ions beyond the cell.", "light": "Missed. All 16 energies were too low, by 0.45 eV on average (17%; DD-r²SCAN's missed by 12% and HISS's by 11%) and by up to 1.3 in ZnO, though changes over 0.2 eV within a host all had the right sign. Ten widths in GaN were within 11% on average, but their order was unreliable.", "cross_sections": "Missed badly. 30 of 44 got a value. The 16 that release under three times their relaxation energy were off by a median factor of 10, and by up to 10⁵. The other 14 were off by a median factor of about 6,000, and by up to 10¹⁰ or more, nearly all too low, as were all 7 at attractive centres.", "barriers": "Missed. The cross-sections' own had a value for only 11, which missed by 0.02 eV on average, or as much as their size. Of the 16 classical barriers on the curves, 8 were under 0.1 eV, and the rest were 0.12 to 2.3 eV. So a high barrier or a small cross-section here doesn't show that the real capture is slow."}, "known_error": "A random sample, of 69 levels of 25 defects, was repeated in HSE06 in a cell about twice as large, at one k-point. In gaps over 2 eV the levels moved by 0.3% of the gap on average, the relaxation energies by 1.5% of their mean and the barriers by 5% of theirs. In narrower gaps those were 1.3%, 7% and 27%, the last mostly in a few cases. Cross-sections typically moved under twofold, but at worst by over 10⁵ (in Ge). By the later, fuller set of those repeats, about one in nine distances between the minima, and one in seven Huang–Rhys factors, moved by 10% or more. Searching 26 crossings in all coordinates changed their barriers by about 20% of their mean, and lowered 5 by over 0.1 eV. In a small cell, VASP's HSE06 repeated 172 sums of the two relaxation energies to 0.3% of their mean in the wider gaps, and to 0.5% in the narrower. In one more it ended in another electronic state, and was 55% higher. A barrier that rests on an extended curve is rough. Searching 61 defects again, with three times the random moves, found a lower state at 7 of their 183 stable charges (4%).", "definitions": "Q is the mass-weighted distance along the straight line from the higher charge's minimum (x = 0) to the lower's (x = 1). A charge's relaxation energy is its energy at the other's structure above its own minimum. Its phonon energy is from the cell's curvature along Q about that minimum, and its Huang–Rhys factor counts the phonons in its relaxation. A barrier on the curves is the least classical energy at which the two states meet, with the carrier at its band's edge. Tunnelling or a crossing off the line can make a real activation energy far lower, and a repulsive centre's field adds to it. Marcus's is (released − λ)²/4λ, for the mean relaxation energy λ, where the two are within twofold. A capture is inverted if it releases more than the final charge's relaxation energy. Light's energies are vertical ones, between the level and that band's edge. They're given where they lie in the gap and both charges keep the carrier on the defect, and don't show that it glows. A width is at half height, for a Gaussian. It takes one vibration along the line for all those in the cell, and so is narrower than they would give wherever soft and stiff ones both take part. A cross-section is for direct capture by many phonons alone, into one final structure, and is the coefficient over √(3kT/m), with the density-of-states mass. It leaves out capture through excited or hydrogen-like states, other vibrations, Auger capture and light, so a real one can be far larger. The carrier is taken to be in its band, though many oxides trap holes by themselves. A host's atom between the sites, with an empty site beside it, has sometimes just swung aside by about 1 Å, with its bonds whole. A small v is a vacancy.", "band_gap_eV": {"HSE06": 3.14, "DD-r²SCAN": 3.5, "HISS": 3.68, "r²SCAN": 2.61}, "level_above_valence_band_eV": {"HSE06": 2.29, "DD-r²SCAN": 2.51, "HISS": 2.8, "r²SCAN": 1.84}, "distance_between_the_minima_u½Å": {"HSE06": 0.5, "DD-r²SCAN": 0.51, "HISS": 0.5, "r²SCAN": 0.48}, "longest_move_of_an_atom_Å": {"HSE06": 0.03, "DD-r²SCAN": 0.04, "HISS": 0.03, "r²SCAN": 0.03}, "part_of_each_relaxation_energy_from_ions_beyond_the_cell_eV": 0.09, "states": [{"charge": 2, "net_spin_μB": 0, "structure_in_HSE06": "One F lies between the sites, with 2 Si at 1.75 to 1.80 Å and 1 F at 2.03 Å. One F lies between the sites, with 2 Si at 1.76 to 1.77 Å and 1 F at 2.03 Å. Those two atoms are 2.03 Å apart.", "relaxation_energy_eV": {"HSE06": 0.17, "DD-r²SCAN": 0.18, "HISS": 0.18, "r²SCAN": 0.16}, "phonon_energy_meV": {"HSE06": 52, "DD-r²SCAN": 53, "HISS": 54, "r²SCAN": 53}, "Huang_Rhys_factor": {"HSE06": 2.3, "DD-r²SCAN": 2.4, "HISS": 2.4, "r²SCAN": 2.2}}, {"charge": 1, "net_spin_μB": 1, "structure_in_HSE06": "One F lies between the sites, with 2 Si at 1.76 to 1.80 Å and 1 F at 2.03 Å. One F lies between the sites, with 2 Si at 1.76 to 1.79 Å and 1 F at 2.03 Å. Those two atoms are 2.03 Å apart.", "relaxation_energy_eV": {"HSE06": 0.16, "DD-r²SCAN": 0.17, "HISS": 0.17, "r²SCAN": 0.16}, "phonon_energy_meV": {"HSE06": 50, "DD-r²SCAN": 50, "HISS": 51, "r²SCAN": 51}, "Huang_Rhys_factor": {"HSE06": 2.2, "DD-r²SCAN": 2.3, "HISS": 2.3, "r²SCAN": 2.1}}], "electron_capture": {"reaction": "F_C–F_i(+2) + e⁻ → F_C–F_i(+1)", "centre": "attractive", "energy_released_eV": {"HSE06": 0.85, "DD-r²SCAN": 1.0, "HISS": 0.88, "r²SCAN": 0.77}, "barrier_rests_on_an_extended_curve_in": "HSE06, DD-r²SCAN, HISS and r²SCAN", "Marcus's_barrier_eV": {"HSE06": 0.7, "DD-r²SCAN": 0.98, "HISS": 0.72, "r²SCAN": 0.58}, "emitted_light_eV": {"HSE06": 0.68, "DD-r²SCAN": 0.83, "HISS": 0.71, "r²SCAN": 0.61}, "its_width_at_0_K_eV": {"HSE06": 0.28, "DD-r²SCAN": 0.28, "HISS": 0.28, "r²SCAN": 0.28}, "absorbed_light_that_frees_the_carrier_eV": {"HSE06": 1.02, "DD-r²SCAN": 1.17, "HISS": 1.06, "r²SCAN": 0.94}, "no_cross_section": "No usable electron–phonon coupling was obtained."}, "hole_capture": {"reaction": "F_C–F_i(+1) + h⁺ → F_C–F_i(+2)", "centre": "repulsive", "energy_released_eV": {"HSE06": 2.29, "DD-r²SCAN": 2.51, "HISS": 2.8, "r²SCAN": 1.84}, "barrier_on_the_curves_eV": {"HSE06": "over 2.5", "DD-r²SCAN": "over 2.5", "HISS": "over 2.5", "r²SCAN": "over 2.5"}, "Marcus's_barrier_eV": {"HSE06": "over 2.5", "DD-r²SCAN": "over 2.5", "HISS": "over 2.5", "r²SCAN": "over 2.5"}, "emitted_light_eV": {"HSE06": 2.12, "DD-r²SCAN": 2.33, "HISS": 2.63, "r²SCAN": 1.67}, "its_width_at_0_K_eV": {"HSE06": 0.29, "DD-r²SCAN": 0.29, "HISS": 0.3, "r²SCAN": 0.29}, "absorbed_light_that_frees_the_carrier_eV": {"HSE06": 2.46, "DD-r²SCAN": 2.67, "HISS": 2.97, "r²SCAN": 1.99}, "doubts_on_the_cross_section": "In HSE06 the capture releases over three times its relaxation energy, where one vibration gives far too little, and other routes usually take over.", "direct_multiphonon_cross_section_at_300_K_cm²": {"HSE06": "under 1e-24", "DD-r²SCAN": "under 1e-24", "HISS": "under 1e-24", "r²SCAN": "under 1e-24"}, "in_HSE06": {"coupling_eV_per_u½Å": 0.0048, "coupling_taken_at": "F_C–F_i(+2)", "Sommerfeld_factor_at_300_K": 0.0028}}, "agreement_between_methods": {"the_level_lies": {"in the gap's upper half": "HSE06, DD-r²SCAN, HISS and r²SCAN"}, "the_lower_barrier_on_the_curves_is": {"the electron's": "HSE06, DD-r²SCAN, HISS and r²SCAN"}, "the_electron's_capture_is": {"inverted": "HSE06, DD-r²SCAN, HISS and r²SCAN"}, "the_hole's_capture_is": {"inverted": "HSE06, DD-r²SCAN, HISS and r²SCAN"}, "range_of_λ_among_the_hybrids_as_percent_of_its_mean": 4}, "atoms_in_HSE06": {"orbital_that_takes_the_carrier": "By Löwdin's projections at x = 0.5 and one k-point, which can make like atoms differ, it has 13% on Si3 (mostly p), 13% on Si1 (mostly p), 11% on Si2 (mostly p) and 7% on Si4 (mostly p), and 16% on the half of the atoms that is furthest from the defect.", "bonds_and_near_distances_that_change_most_Å_from_+2_to_+1": ["Si1–F1 1.755 → 1.801", "Si4–F1 1.803 → 1.760", "Si6–C1 1.954 → 1.925", "Si5–C3 1.953 → 1.927", "Si3–F2 1.770 → 1.793", "Si7–C2 1.957 → 1.942"], "columns": "atom | place at x = 0, in Å from the defect's middle | move to x = 1, in Å | moments at x = 0 and 1, in μB | Bader charges likewise", "nearest_atoms": ["F1 | 0.73 -0.41 -0.57 | -0.02 0.01 -0.02 | 0.00 0.02 | -0.95 -0.97", "F2 | -0.73 0.41 0.57 | -0.01 -0.01 0.01 | 0.00 0.03 | -0.96 -0.98", "Si1 | 1.83 -1.05 0.63 | 0.00 0.00 0.03 | 0.00 0.10 | 2.93 2.85", "Si2 | -1.81 -0.96 0.78 | 0.00 -0.02 0.00 | 0.00 0.08 | 2.93 2.87", "Si3 | -0.07 2.04 0.78 | 0.02 0.01 -0.01 | 0.00 0.10 | 2.92 2.85", "Si4 | 0.10 -0.06 -2.23 | -0.01 0.01 0.02 | 0.00 0.04 | 2.93 2.92", "C1 | 1.52 2.59 0.00 | 0.02 0.03 0.00 | 0.00 0.01 | -2.83 -2.88", "C2 | -1.49 0.85 -2.46 | -0.01 0.00 -0.02 | 0.00 0.01 | -2.83 -2.85", "C3 | -1.50 -2.61 0.00 | -0.01 -0.03 0.00 | 0.00 0.01 | -2.83 -2.87", "C4 | 1.54 -0.89 2.46 | 0.01 -0.01 0.03 | 0.00 0.01 | -2.82 -2.85", "Si5 | -3.07 -3.57 0.64 | 0.00 0.00 0.00 | 0.00 0.02 | 2.83 2.83", "Si6 | 1.54 4.43 0.64 | 0.00 0.00 0.00 | 0.00 0.02 | 2.83 2.83", "Si7 | -1.52 0.87 -4.41 | 0.00 0.00 0.00 | 0.00 0.01 | 2.84 2.84"]}, "curves_in_HSE06": {"columns": "x | Q in u½Å | the cell's energy in eV above its own minimum, of F_C–F_i(+2) | of F_C–F_i(+1). Brackets mark a point that the curve leaves out, as one charge's electrons are changing their state there or before it, and a dash one that wasn't obtained.", "points": ["-5.49 | -2.74 | 2.616 | (3.126)", "-4.09 | -2.04 | 1.411 | (1.894)", "-2.70 | -1.35 | 0.606 | (1.014)", "-1.31 | -0.66 | 0.141 | 0.395", "0.00 | 0.00 | 0.000 | 0.074", "0.25 | 0.12 | 0.005 | 0.042", "0.50 | 0.25 | 0.020 | 0.019", "0.75 | 0.37 | 0.045 | 0.005", "1.00 | 0.50 | 0.081 | 0.000", "2.37 | 1.18 | 0.455 | 0.142", "3.80 | 1.90 | 1.182 | 0.611", "5.20 | 2.59 | 2.249 | 1.417", "6.60 | 3.29 | 3.716 | 2.623"]}, "host_crystal": {"primitive_cell_Å": ["3.0779 0.0000 0.0000", "-1.5390 2.6655 0.0000", "0.0000 0.0000 10.0772"], "supercell_matrix": [[0, 4, 0], [2, -1, -1], [-5, -2, 0]], "nearest_image_Å": 12.3, "means_over_directions_in_r²SCAN": {"optical_permittivity": 6.64, "static_permittivity": 10.0, "mean_longitudinal_optical_phonon_meV": 121}, "masses_of_one_band_and_valley_in_HSE06": {"electron": {"density_of_states": 0.35, "harmonic_mean": 0.34}, "hole": {"density_of_states": 1.6, "harmonic_mean": 0.68}}}, "run_times": ["HSE06 relaxation and search for lower electronic states in our DFT code, 3 runs (161 atoms): 30 to 32 s each on one H100.", "HSE06 in our DFT code: both charges' relaxations, the points of both curves, and the searches for lower electronic states (161 atoms): 204 s on one H100.", "HSE06 relaxation of the perfect supercell, and band edges in the primitive cell, in our DFT code (160 atoms): 17 s on one H200.", "HSE06 electron–phonon couplings with the band edges in our DFT code (161 atoms): 161 s on one H100.", "DD-r²SCAN in our DFT code: both charges' relaxations, the points of both curves, and the searches for lower electronic states (161 atoms): 323 s on one H100.", "DD-r²SCAN relaxation of the perfect supercell, and band edges in the primitive cell, in our DFT code (160 atoms): 17 s on one H200.", "HISS in our DFT code: both charges' relaxations, the points of both curves, and the searches for lower electronic states (161 atoms): 273 s on one H100.", "HISS relaxation of the perfect supercell, and band edges in the primitive cell, in our DFT code (160 atoms): 24 s on one H200.", "r²SCAN in our DFT code: both charges' relaxations, the points of both curves, and the searches for lower electronic states (161 atoms): 1,350 s on 32 vCPUs (AMD EPYC 9755).", "r²SCAN relaxation of the perfect supercell, and band edges in the primitive cell, in our DFT code (160 atoms): 28 s on 32 vCPUs (AMD EPYC)."]}